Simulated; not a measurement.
{"film": "amorphous SrTiO₃", "guest": "Co", "method": "Plane-wave PAW DFT in our DFT code, at Γ, in fixed periodic cells with one added atom of the guest. Many starts were proposed by a learned potential, and r²SCAN found every structure here, with a cutoff of 330 eV, coarse grids and a held total spin. Energies are single points at those structures, with a free spin and the program's search for lower electronic states, in r²SCAN, r²SCAN+rVV10 and PBEsol at 570 eV, and in HSE06 and DD-PBE0 at 510 eV. (The cutoffs are smooth, and the program's warnings quote their upper ends, 10% higher.) Another method may prefer another site, spin or path than r²SCAN's. DD-PBE0 is PBE0 with 1/ε∞ of exact exchange, here 0.26. A full shell with a wide gap was tested for a magnetic state only in r²SCAN. There is no spin–orbit coupling, and no thermal or zero-point term. A cell's highest filled and lowest empty Kohn–Sham levels are given where they lie at the guest, shifted for its images, which can put them outside the gap.", "cells": "The film is modelled by 6 periodic cells, with no surface, which were chosen from 8 for a low energy and a wide gap. First the learned potential PET-MAD-S 1.6 quenched them from the melt at a median rate of about 60 K/ps, with springs to keep hot anions from pairing. r²SCAN, in an earlier build of our DFT code, then aged each by keeping whichever of over 100 local disturbances lowered it, and r²SCAN+rVV10 relaxed it to zero stress. This record uses 2 of them.", "check_against_measurements": "We found no measured energy of solution or charge level to check these against. Ten ions' bonds in silica, two silicate glasses and As₂Se₃ were a mean of 3.7% from those in X-ray absorption, and mostly too long, which missed our mark of 3%. The measured ions have compensating charges nearby, which these lack, and six are in a glass of another composition.", "known_errors": "Cells scatter by a median 0.14 eV, and in 10 trials another seed's first search moved the stablest energy by a mean of 0.15 eV (each about 6% of a typical one), and at worst by 0.65 eV. In cells four times as large, 9 energies at charge +1 moved by a mean of 0.02 eV (about 1%), 16 at +2 by 0.10 eV (2%), and 10 at higher charges by 0.25 eV (5%), and at worst by 0.53 eV. About a tenth of charged sites have a potential that is centred away from the guest, and can be further off. VASP's r²SCAN, at the same structures, differed from 21 energies of solution by a mean of 0.04 eV (1.5%). A search twice as hard found a site over 0.1 eV lower for 16 of 81 charges, and ended that much higher for 3. Real films have rarer and deeper sites, and other defects, than a few small cells do, and their density may differ.", "film_alone": {"atoms_in_a_cell": {"O": 63, "Sr": 21, "Ti": 21}, "density_g_per_cm3": 4.22, "r²SCAN_permittivity_at_Γ_as_a_median_of_three_cells": {"static": 15.32, "optical": 3.8}, "gap_at_Γ_eV": {"r²SCAN": 3.57, "r²SCAN+rVV10": 3.56, "PBEsol": 3.17, "HSE06": 4.8, "DD-PBE0": 5.67}}, "definitions": "An energy of solution is that of moving one atom from its own crystal (ferromagnetic hcp Co, relaxed in each semilocal method on a dense mesh), or from the vacuum, to the lowest site found in a cell. Any electrons go to or from the middle of that method's gap. A real contact sets another Fermi level, and each eV higher adds the charge × 1 eV, so a negative energy needn't mean that the metal dissolves. A charge is the whole cell's, and needn't be the guest's oxidation state. Its images are corrected by Kumagai and Oba's scheme. Charges from −1 to +3 were tried. A learned potential relaxed over 100 starts in a cell, in its voids and its bonds, and at each charge r²SCAN relaxed the lowest few and some others. In cell 1 r²SCAN also started from low sites found there for Ru, W and Mo. In cell 2 r²SCAN also started from low sites found there for Rh and Ir. The guest replaces no atom, so a slow reaction with the film could end lower. A charge has values only if r²SCAN leaves no loose electron, hole or spin in the film in at least half of the cells, though the film's own bonds may take up or give a pair of electrons. A level under 0 or over the gap lies in a band. Two of the film's atoms count as bonded up to 0.33 Å over their covalent radii's sum, unless both are Si, Ge, B or P and they share two or more N, O or C neighbours. A bond is listed as broken or made only if their distance also changes by over 0.5 Å, and a metal's contacts with metals, Si or Ge aren't listed.", "stablest_charge_at_mid-gap": {"r²SCAN": "+2", "r²SCAN+rVV10": "+2", "PBEsol": "+2", "HSE06": "+2", "DD-PBE0": "+2"}, "its_mean_energy_of_solution_eV": {"from_its_crystal": {"r²SCAN": -0.1, "r²SCAN+rVV10": -0.15, "PBEsol": 0.91}, "from_the_free_atom": {"r²SCAN": -4.73, "r²SCAN+rVV10": -5.04, "PBEsol": -4.91, "HSE06": -4.43, "DD-PBE0": -4.47}}, "references'_moments_μB": {"the_free_atom": 3.0, "an_atom_of_its_crystal": {"r²SCAN": 1.8, "r²SCAN+rVV10": 1.7, "PBEsol": 1.6}}, "mean_charge_levels_over_the_valence_edge_eV": {"r²SCAN": {"+3/+2": 0.95, "+2/+1": 2.41, "+1/0": 3.25}, "r²SCAN+rVV10": {"+3/+2": 0.95, "+2/+1": 2.39, "+1/0": 3.25}, "PBEsol": {"+3/+2": 1.03, "+2/+1": 1.88, "+1/0": 2.39}, "HSE06": {"+3/+2": 1.22, "+2/+1": 3.53, "+1/0": 4.3}, "DD-PBE0": {"+3/+2": 1.63, "+2/+1": 4.01, "+1/0": 4.78}}, "methods_agree_on": {"the_stablest_charge": true, "the_sign_from_its_crystal": false, "the_sign_from_the_free_atom": true}, "by_charge": {"0": {"mean_from_its_crystal_eV": {"r²SCAN": 1.99, "r²SCAN+rVV10": 1.93, "PBEsol": 2.0}, "mean_from_the_free_atom_eV": {"r²SCAN": -2.64, "r²SCAN+rVV10": -2.96, "PBEsol": -3.82, "HSE06": -1.39, "DD-PBE0": -1.35}, "r²SCAN_lowest_sites": {"cell 1": {"from_its_crystal_eV": 2.12, "film's_bonds_changed": {"broken": {"Ti–O": 1}, "made": {"Ti–O": 1}}, "neighbours_Å": "O 1.87, O 1.95, O 1.99, Ti 2.24", "guest's_Bader_charge_e": 0.46, "cell's_moment_μB": 1.0, "guest's_Hirshfeld_moment_μB": 1.23, "highest_filled_level": {"over_the_film's_valence_edge_eV": 2.35, "share_on_the_guest": 0.77}, "atoms_within_3.6_Å_of_the_guest_xyz": "O 1.78 0.50 -0.27; O -1.16 -0.64 -1.43; O -1.60 -0.24 1.16; Ti 0.43 2.05 -0.79; Ti -1.75 1.57 1.36; O 1.46 -2.30 -0.10; Ti 2.68 -1.13 0.54; O -1.13 2.74 -0.12; Sr -0.14 -2.02 2.27; O -0.02 1.83 -2.60; Ti -1.39 0.45 -2.85; O 2.18 -0.95 2.27; Sr 0.56 -2.18 -2.41; Sr 1.81 1.39 2.44; O 1.43 3.01 0.65"}, "cell 2": {"from_its_crystal_eV": 1.86, "film's_bonds_changed": {"broken": {"Sr–O": 3, "Ti–O": 1}, "made": {"Sr–O": 2}}, "neighbours_Å": "O 1.93, O 1.97, O 2.07, O 2.13, Ti 2.29, Ti 2.37", "guest's_Bader_charge_e": 0.61, "cell's_moment_μB": 1.0, "guest's_Hirshfeld_moment_μB": 1.38, "highest_filled_level": {"over_the_film's_valence_edge_eV": 2.76, "share_on_the_guest": 0.69}, "atoms_within_3.6_Å_of_the_guest_xyz": "O -1.80 -0.64 -0.26; O 0.79 -0.98 -1.51; O -0.31 1.67 1.18; O 1.86 -0.05 1.02; Ti 0.41 -0.31 2.23; Ti -2.03 0.75 0.98; O -1.57 -0.29 2.66; O 0.82 1.84 -2.45; Ti 1.19 0.07 -2.95; O -2.67 1.96 -0.49; Sr -0.26 3.34 -0.51; O 0.60 -2.14 2.62; Sr -1.82 -2.94 -0.64"}}}, "+1": {"mean_from_its_crystal_eV": {"r²SCAN": 0.52, "r²SCAN+rVV10": 0.46, "PBEsol": 1.2}, "mean_from_the_free_atom_eV": {"r²SCAN": -4.1, "r²SCAN+rVV10": -4.43, "PBEsol": -4.62, "HSE06": -3.29, "DD-PBE0": -3.3}, "r²SCAN_lowest_sites": {"cell 1": {"from_its_crystal_eV": 0.62, "charge_correction_in_that_eV": 0.1, "film's_bonds_changed": {"made": {"Sr–O": 1}}, "neighbours_Å": "O 1.79, O 1.79, Sr 3.00", "guest's_Bader_charge_e": 0.65, "cell's_moment_μB": 2.0, "guest's_Hirshfeld_moment_μB": 1.87, "highest_filled_level": {"over_the_film's_valence_edge_eV": 1.78, "share_on_the_guest": 0.75}, "atoms_within_3.6_Å_of_the_guest_xyz": "O -0.08 1.31 -1.22; O 0.24 -1.27 1.25; O -1.21 -1.93 -1.50; Ti 1.59 2.27 -0.68; Ti -0.47 -0.65 2.83; O -1.67 0.77 2.36; Sr -2.34 1.84 0.32; O 1.12 2.62 0.98; Sr 0.45 -0.77 -2.94; O 2.91 0.92 -0.70; Sr 0.81 -3.17 -0.22; Sr 2.82 0.06 1.75; Ti -2.63 -0.94 -2.04; O 0.82 0.44 3.39"}, "cell 2": {"from_its_crystal_eV": 0.42, "charge_correction_in_that_eV": 0.09, "film's_bonds_changed": "none", "neighbours_Å": "O 1.99, O 2.07, O 2.08, O 2.12, O 2.23", "guest's_Bader_charge_e": 0.93, "cell's_moment_μB": 2.0, "guest's_Hirshfeld_moment_μB": 1.93, "highest_filled_level": {"over_the_film's_valence_edge_eV": 2.14, "share_on_the_guest": 0.84}, "atoms_within_3.6_Å_of_the_guest_xyz": "O 0.42 -1.62 -1.07; O -1.40 -1.10 1.05; O 0.52 1.22 -1.61; O 1.53 -0.51 1.37; O -0.65 1.29 1.71; Ti 0.05 -0.78 2.48; Ti 0.91 -0.48 -2.43; Ti -2.38 0.45 1.68; Sr -0.52 3.08 0.04; O -2.99 1.31 0.09; Sr 3.49 -0.12 -0.13"}}}, "+2": {"mean_from_its_crystal_eV": {"r²SCAN": -0.1, "r²SCAN+rVV10": -0.15, "PBEsol": 0.91}, "mean_from_the_free_atom_eV": {"r²SCAN": -4.73, "r²SCAN+rVV10": -5.04, "PBEsol": -4.91, "HSE06": -4.43, "DD-PBE0": -4.47}, "r²SCAN_lowest_sites": {"cell 1": {"from_its_crystal_eV": -0.17, "charge_correction_in_that_eV": 0.4, "film's_bonds_changed": {"broken": {"Sr–O": 1}, "made": {"Sr–O": 1}}, "neighbours_Å": "O 1.90, O 1.92, O 2.00, O 2.04", "guest's_Bader_charge_e": 1.22, "cell's_moment_μB": 3.0, "guest's_Hirshfeld_moment_μB": 2.52, "highest_filled_level": {"over_the_film's_valence_edge_eV": 0.93, "share_on_the_guest": 0.74}, "lowest_empty_level": {"over_the_film's_valence_edge_eV": 2.88, "share_on_the_guest": 0.64}, "atoms_within_3.6_Å_of_the_guest_xyz": "O 0.44 1.46 -1.13; O 1.15 -0.92 1.23; O -0.60 -1.38 -1.33; O -1.19 0.40 1.60; Ti 0.12 -0.52 2.74; Sr -1.86 2.25 0.25; Ti -2.09 -0.55 -2.09; Sr 1.05 -0.45 -2.97; O -3.07 0.47 -0.99; Sr 1.52 -2.88 -0.19; Ti 2.08 2.51 -0.69; O 1.69 2.80 1.00"}, "cell 2": {"from_its_crystal_eV": -0.03, "charge_correction_in_that_eV": 0.38, "film's_bonds_changed": "none", "neighbours_Å": "O 1.95, O 1.99, O 2.02, O 2.09, O 2.16", "guest's_Bader_charge_e": 1.3, "cell's_moment_μB": 3.0, "guest's_Hirshfeld_moment_μB": 2.58, "highest_filled_level": {"over_the_film's_valence_edge_eV": 0.53, "share_on_the_guest": 0.74}, "lowest_empty_level": {"over_the_film's_valence_edge_eV": 2.44, "share_on_the_guest": 0.79}, "atoms_within_3.6_Å_of_the_guest_xyz": "O 0.33 -1.48 -1.23; O 1.42 -0.51 1.30; O -1.38 -1.09 0.99; O 0.51 1.20 -1.63; O -0.67 1.30 1.59; Ti -0.01 -0.80 2.53; Ti 0.93 -0.41 -2.60; Ti -2.43 0.47 1.63; Sr -0.54 3.16 0.00; O -3.02 1.32 0.05; Sr 3.48 -0.13 -0.17"}}}, "+3": {"mean_from_its_crystal_eV": {"r²SCAN": 0.73, "r²SCAN+rVV10": 0.68, "PBEsol": 1.47}, "mean_from_the_free_atom_eV": {"r²SCAN": -3.9, "r²SCAN+rVV10": -4.21, "PBEsol": -4.36, "HSE06": -3.25, "DD-PBE0": -3.26}, "r²SCAN_lowest_sites": {"cell 1": {"from_its_crystal_eV": 0.37, "charge_correction_in_that_eV": 0.72, "film's_bonds_changed": {"broken": {"Sr–O": 12}, "made": {"Sr–O": 9}}, "neighbours_Å": "O 1.82, O 1.83, O 1.83, O 1.88", "guest's_Bader_charge_e": 1.45, "cell's_moment_μB": 2.0, "guest's_Hirshfeld_moment_μB": 1.79, "highest_filled_level": {"over_the_film's_valence_edge_eV": 0.03, "share_on_the_guest": 0.68}, "lowest_empty_level": {"over_the_film's_valence_edge_eV": 1.58, "share_on_the_guest": 0.8}, "atoms_within_3.6_Å_of_the_guest_xyz": "O -1.58 0.66 -0.63; O -0.01 -0.86 -1.61; O 1.64 -0.71 0.38; O -0.10 0.71 1.74; Ti -1.54 0.18 -2.53; Ti 1.87 -2.53 -0.26; Ti -0.86 -0.44 3.03; O 0.35 -3.24 0.33; O -1.77 -1.74 2.22; Sr -1.76 -2.73 -0.87; Ti 1.48 -0.43 -3.04"}, "cell 2": {"from_its_crystal_eV": 1.08, "charge_correction_in_that_eV": 0.85, "film's_bonds_changed": {"broken": {"Sr–O": 1}}, "neighbours_Å": "O 1.83, O 1.86, O 1.94, O 1.98, O 1.98", "guest's_Bader_charge_e": 1.47, "cell's_moment_μB": 2.0, "guest's_Hirshfeld_moment_μB": 1.72, "highest_filled_level": {"over_the_film's_valence_edge_eV": -0.24, "share_on_the_guest": 0.66}, "lowest_empty_level": {"over_the_film's_valence_edge_eV": 1.23, "share_on_the_guest": 0.5}, "atoms_within_3.6_Å_of_the_guest_xyz": "O -1.26 -1.02 0.86; O 0.34 -1.39 -1.19; O 0.55 1.18 -1.44; O -0.54 1.25 1.43; O 1.46 -0.45 1.25; Ti 0.06 -0.71 2.56; Ti 0.97 -0.33 -2.58; Ti -2.42 0.51 1.57; Sr -0.46 3.21 -0.06; O -2.97 1.38 0.01; Sr 3.55 -0.05 -0.18"}}}}, "charges_with_no_value": {"−1": "In r²SCAN an electron lies in the film, away from the guest, in most or all of the cells."}, "run_times": ["the guest's starting places, by geometry alone, 2 runs: 6 to 7 s each on 4 vCPUs (Intel Xeon).", "relaxations with a learned potential, and not DFT, 20 runs (106 atoms): 5 to 18 s each on one shared H100.", "relaxations at each charge, in r²SCAN at the searches' cutoff, in our DFT code, 2 runs (106 atoms): 353 to 390 s each on one H100.", "relaxations at each charge, in r²SCAN at the searches' cutoff, in our DFT code, 9 runs (106 atoms): 1,735 to 3,566 s each on 4 vCPUs (AMD EPYC 9755).", "relaxations of the film with the guest taken out, in r²SCAN at the searches' cutoff, in our DFT code, 3 runs (105 atoms): 427 to 538 s each on 4 vCPUs (AMD EPYC 9755).", "single points in r²SCAN, then r²SCAN+rVV10, then PBEsol, with the search for lower states, in our DFT code, 10 runs (105 to 106 atoms): 117 to 778 s each on 8 vCPUs (AMD EPYC, AMD EPYC 9755).", "single points in HSE06, then DD-PBE0, with the search for lower states, in our DFT code, 2 runs (105 atoms): 17 to 21 s each on one H200.", "single points in r²SCAN, with the search for lower states, in our DFT code (105 atoms): 84 s on 8 vCPUs (AMD EPYC 9755).", "single points in HSE06, then DD-PBE0, with the search for lower states, in our DFT code, 8 runs (106 atoms): 34 to 61 s each on one H100.", "the free atom in r²SCAN, in our DFT code (1 atoms): 367 s on 8 vCPUs (AMD EPYC).", "the free atom in r²SCAN+rVV10, in our DFT code (1 atoms): 169 s on 8 vCPUs (AMD EPYC).", "the free atom in PBEsol, in our DFT code (1 atoms): 37 s on 8 vCPUs (AMD EPYC).", "the free atom in HSE06, in our DFT code (1 atoms): 197 s on 8 vCPUs (AMD EPYC).", "the free atom in DD-PBE0, in our DFT code (1 atoms): 283 s on 8 vCPUs (AMD EPYC).", "the guest's own crystal, relaxed in r²SCAN, in our DFT code (2 atoms): 24 s on 8 vCPUs (AMD EPYC).", "the guest's own crystal, relaxed in r²SCAN+rVV10, in our DFT code (2 atoms): 17 s on 8 vCPUs (AMD EPYC).", "the guest's own crystal, relaxed in PBEsol, in our DFT code (2 atoms): 10 s on 8 vCPUs (AMD EPYC)."]}